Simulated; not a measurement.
{"formula": "ScCo6Ga6", "space_group": "Immm", "property": "electric field gradients and quadrupole couplings", "method": {"name": "r²SCAN", "program": "dft", "known_error": "In our tests on 74 crystals, none a known magnet or with a U, 83 quadrupole couplings lay typically 10% from the measured ones, but small ones can be far off, and in four salts with nearly degenerate d orbitals Fe's Mössbauer splittings were mostly 1.6 to 3 times too large."}, "notes": ["The gradients are for atoms at rest. Vzz is the tensor's principal value of largest size. A coupling is the size of eQVzz/h, for the isotope's tabulated quadrupole moment Q (Stone, IAEA, INDC(NDS)-0833, 2021). A site's number counts its element's sites in the structure's order.", "The gradients are those of the magnetic state, whose order, uneven filling of the orbitals or slight distortion can give a site a gradient or an asymmetry that the structure's symmetry forbids. Where it makes a site's atoms differ, the largest is given. An NQR line leaves out the hyperfine field of that order, which would split it.", "The remaining notes are on the crystal's structure and ground state.", "r²SCAN can give a metal moments that are too large, or that the real one lacks, and can choose the wrong order."], "caution": "Some of these results are doubtful; see the notes after them.", "structure": {"cell": {"a": 4.924, "b": 8.344, "c": 8.456}, "sites": [["Sc", "2a", 0, 0, 0], ["Co", "4h", 0, 0.2604, 0.5], ["Co", "8k", 0.25, 0.25, 0.25], ["Ga", "4g", 0, 0.3403, 0], ["Ga", "4i", 0, 0, 0.3432], ["Ga", "4j", 0.5, 0, 0.1833]], "relaxed_in": "r²SCAN", "starting_structure": "a calculated one from the Alexandria database"}, "values": {"sites": {"Sc": {"Vzz_1e21_V_per_m2": -1.1, "asymmetry": 0.32, "isotope": "45Sc", "quadrupole_coupling_size_MHz": 5.85, "highest_NQR_line_MHz": 1.24}, "Co1": {"Vzz_1e21_V_per_m2": -2.06, "asymmetry": 0.19, "isotope": "59Co", "quadrupole_coupling_size_MHz": 21.0, "highest_NQR_line_MHz": 4.47}, "Co2": {"Vzz_1e21_V_per_m2": -2.71, "asymmetry": 0.83, "isotope": "59Co", "quadrupole_coupling_size_MHz": 27.5, "highest_NQR_line_MHz": 5.45}, "Ga1": {"Vzz_1e21_V_per_m2": 1.66, "asymmetry": 0.71, "Vzz_axis": "along a", "isotope": "69Ga", "quadrupole_coupling_size_MHz": 6.88, "highest_NQR_line_MHz": 3.72}, "Ga2": {"Vzz_1e21_V_per_m2": -10.5, "asymmetry": 0.78, "Vzz_axis": "along b", "isotope": "69Ga", "quadrupole_coupling_size_MHz": 43.3, "highest_NQR_line_MHz": 23.7}, "Ga3": {"Vzz_1e21_V_per_m2": -10.9, "asymmetry": 0.73, "Vzz_axis": "along b", "isotope": "69Ga", "quadrupole_coupling_size_MHz": 45.2, "highest_NQR_line_MHz": 24.5}}}, "ground_state": {"method": "r²SCAN", "program": "dft", "energy_above_hull_meV_per_atom": 0, "magnetic_order": "antiferromagnetic"}, "notes_on_the_results": {"notes": ["By Löwdin's projections, Ga1's p orbital along the axis of Vzz holds 0.81 electrons, and the two across it 0.83 each on average; Ga2's p orbital along the axis of Vzz holds 1.00 electrons, and the two across it 0.71 each on average; Ga3's p orbital along the axis of Vzz holds 1.03 electrons, and the two across it 0.77 each on average. These counts move charge from anions to cations, so they compare only between sites with like neighbours, and to about 0.03 electron. In our tests such counts followed large changes of a gradient, but not always those of about 10%.", "At Sc, Co1 and Co2, a coarser mesh of k-points may change the gradient by up to a quarter, or by 0.04 × 10²¹ V/m² where it is small.", "Where the asymmetry is near 1, Vzz's sign and axis say little."]}, "run_times": {"this_property": ["r²SCAN single point with electric field gradients, 2 runs (26 atoms, spin-polarised): 53 s (160 k-points) and 71 s (300 k-points) on 16 vCPUs (AMD EPYC).", "r²SCAN single point (26 atoms, 250 k-points, spin-polarised): 84 s on 16 vCPUs (AMD EPYC).", "Together these used 55 vCPU-minutes."]}}